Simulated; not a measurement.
{"formula": "Ag2WSe4", "space_group": "I-42m", "property": "piezoelectric response", "method": {"name": "r²SCAN+rVV10, from the Berry phases and stresses of strained cells, the Born charges and the vibrations at Γ, at 0 K, with the response to a field in r²SCAN", "program": "dft", "known_error": "In our tests of r²SCAN on three crystals like wurtzite, d₃₃ was 2 to 20% from the measured one, and a soft crystal's coefficients, or those whose electrons' and atoms' parts largely cancel, can be much further off."}, "notes": ["The coefficients are the independent ones of one domain, in Voigt's notation, with x along a and y in the plane of a and b. e is for a held strain, and d for a free crystal. Both change sign in the inverted crystal.", "The values leave out spin–orbit coupling.", "The remaining notes are on the crystal's structure and ground state.", "r²SCAN+rVV10 puts Cu's and Ag's filled d levels too high, so such a compound's gap is typically 0.6 to 1.1 eV too narrow, and can close."], "caution": "Some of these results are doubtful; see the notes after them.", "values": {"largest_longitudinal_e_C_per_m2": 0.05, "largest_longitudinal_d_pC_per_N": 1.7, "largest_shear_d_pC_per_N": 4.4, "size_of_hydrostatic_d_pC_per_N": 0.0, "largest_longitudinal_g_mV_m_per_N": 26.6, "largest_thickness_coupling_k2_percent": 0.1, "largest_shear_thickness_coupling_k2_percent": 0.4, "largest_clamped_film_e31f_C_per_m2": 0.06, "largest_harvesting_figure_GPa": 0.06, "e_C_per_m2": {"e14": -0.06, "e36": 0.0}, "d_pC_per_N": {"d14": -4.4, "d36": -0.3}, "elastic_constants_GPa": {"C11": 69.4, "C12": 12.6, "C13": 14.1, "C33": 24.2, "C44": 13.2, "C66": 10.3}}, "structure": {"cell": {"a": 5.991, "c": 10.372}, "sites": [["Ag", "4c", 0, 0.5, 0], ["W", "2a", 0, 0, 0], ["Se", "8i", 0.218, 0.218, 0.1437]], "relaxed_in": "r²SCAN+rVV10", "starting_structure": "a calculated one, made by putting other elements into a structure from the Materials Project or the Crystallography Open Database and relaxing it with the learned potential PET-OMat"}, "ground_state": {"method": "r²SCAN+rVV10", "program": "dft", "energy_above_hull_meV_per_atom": 94, "magnetic_order": "none"}, "notes_on_the_results": {"notes": ["The longitudinal e is largest in size along (x, y, z) = (0.58, 0.58, 0.58), at −0.05 C/m². Of that, −0.29 comes from the electrons with the atoms held, and +0.24 from the atoms' shifts, to which the vibration at 279 cm⁻¹ (60% Se and 37% W, by kinetic energy) gives +0.21.", "A plate's most nearly longitudinal thickness vibration has a coupling k² of up to 0.1%, with the plate's normal along (x, y, z) = (0.52, 0.52, 0.67). Along it, the static permittivity with the cell held is 7.3, and the stiffness against stretching is 40 GPa. A shear thickness vibration's k² is up to 0.4%, with the normal along the lattice's [110]. Its motion is along (x, y, z) = (0.00, 0.00, 1.00), with an e of 0.06 C/m² in size and a stiffness at zero field of 13.2 GPa. The static permittivity along that normal is 7.7.", "In a film that its substrate holds in the plane, the transverse coefficient e₃₁,f, which is the charge on its faces for a stretch in the plane, is up to 0.06 C/m² in size, with the film's normal along (x, y, z) = (0.25, 0.89, 0.39). With that normal, e₃₁,f is +0.06 C/m² for a stretch along (x, y, z) = (0.76, 0.07, −0.65), against −0.02 for one across that. Of the +0.06, +0.33 comes from the electrons with the atoms held, and −0.27 from the atoms' shifts, to which the vibration at 279 cm⁻¹ (60% Se and 37% W, by kinetic energy) gives −0.29. The harvesting figure e₃₁,f²/ε is up to 0.06 GPa, with the normal along (x, y, z) = (0.26, 0.87, 0.42), where the film's relative permittivity is 7.6.", "In size, the largest longitudinal d is 1.7 pC/N, along (x, y, z) = (0.58, 0.58, 0.58). The largest voltage coefficient g of a plate with electrodes on its faces, which is d over the free crystal's permittivity, both along its normal, is 26.6 mV m/N, along (x, y, z) = (0.57, 0.57, 0.59). The largest shear coefficient of any cut is 4.4 pC/N in size, with the field along a, and the shear in the plane normal to the field. The crystal isn't polar, so an equal pressure on all sides gives no polarisation.", "No total e here reaches 0.1 C/m², and two programs' values can differ by 0.02 C/m², so e and the figures that follow from it are rough."]}, "run_times": {"this_property": ["r²SCAN+rVV10 finite-difference Γ-point phonons with their ground state (7 atoms, 147 k-points): 2.2 min on 4 vCPUs (Intel Xeon 6975P-C).", "r²SCAN DFPT permittivity and Born charges with their ground state (7 atoms, 147 k-points, further k-points of its own for the field's response): 38 s on 4 vCPUs (Intel Xeon Platinum 8488C).", "r²SCAN+rVV10 single point with Berry-phase polarisation, 5 runs (7 atoms, 6×6×6 k-mesh): 58 s to 2.4 min each on 4 vCPUs, summing to 8.8 min.", "Together these used 47 vCPU-minutes."]}}